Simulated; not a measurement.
{"formula": "Li2Sr3", "space_group": "P4_2/mnm", "property": "surface energy and work function", "of": {"face": "(1 0 1)", "termination": "Sr, with Li at 0.36 Å beneath it as cut"}, "method": {"name": "r²SCAN on a slab", "program": "dft", "known_error": "In our r²SCAN tests, work functions were 0.2 eV too low on average and up to 0.7 (37 faces of 16 crystals), and five elements' mean surface energies within 21% of measurement; compounds' are untested."}, "notes": ["The surface stress is rough: in our test on one face of a metal, it went from 0.8 to 1.9 N/m with the mesh and the thickness.", "The cut breaks 15.4 Sr–Sr (4.15 to 4.53 Å) and 12.3 Li–Sr (3.72 to 4.00 Å) bonds per nm², for the two new faces together.", "The slab is bare and stoichiometric. A learned potential (PET-OMat) chose its cut and starting positions, from which r²SCAN relaxed it. A reconstruction may have been missed, and no other thickness was tried."], "structure": {"cell": {"a": 9.83, "c": 8.804}, "sites": [["Li", "8j", 0.1137, 0.1137, 0.1818], ["Sr", "4d", 0, 0.5, 0.25], ["Sr", "4f", 0.3506, 0.3506, 0], ["Sr", "4g", 0.2105, 0.7895, 0]], "relaxed_in": "r²SCAN", "starting_structure": "a measured one from the Crystallography Open Database", "slab": {"atoms": 40, "thickness_A": 13.1, "surface_cell": {"a": 9.83, "b": 13.2, "gamma": 90.0}}}, "values": {"surface_energy_J_per_m2": 0.42, "work_function_eV": 2.59, "tensile_surface_stress_averaged_over_directions_N_per_m": 0.0, "outer_atoms_move_out_from_slab_middle_A": {"Sr": -0.19}}, "ground_state": {"method": "r²SCAN", "program": "dft", "energy_above_hull_meV_per_atom": 0, "magnetic_order": "none"}, "notes_on_the_results": {"notes": ["Another cut of this face gives 0.4 J/m²."]}, "run_times": {"this_property": ["The learned potential PET-OMat, first guess at the structure, which DFT may not use (20 atoms): 9 s on 4 vCPUs (Intel Xeon).", "The learned potential PET-OMat, screening and relaxations of candidate slabs, 3 runs (at most 112 atoms): from 45 s (1 face) to 3.4 min (14 faces) on 16 vCPUs, summing to 5.5 min.", "r²SCAN relaxation in a fixed cell, 7 runs (cell with vacuum): from 83 s (40 atoms, 16 k-points, 4 steps) to 4.2 min (80 atoms, 8 k-points, 4 steps) on 16 vCPUs (Intel Xeon), summing to 18 min.", "r²SCAN single point, 12 runs: from 34 s (20 atoms, 294 k-points) to 3.8 min (80 atoms, 18 k-points, cell with vacuum) on 16 vCPUs (Intel Xeon), summing to 21 min.", "Together these used 12 vCPU-hours.", "These runs were for 7 cuts of its faces together."]}}